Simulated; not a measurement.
{"formula": "Y5Ru4Ag", "space_group": "P4/mmm", "property": "electric field gradients and quadrupole couplings", "method": {"name": "r²SCAN", "program": "dft", "known_error": "In our tests on 74 crystals, 83 quadrupole couplings of various elements lay typically 10% from the measured ones, and within 25% four times in five, though small ones can be far off."}, "notes": ["The gradients are for atoms at rest. Vzz is the tensor's principal value of largest size. A coupling is the size of eQVzz/h, for the isotope's tabulated quadrupole moment Q (Stone, IAEA, INDC(NDS)-0833, 2021). A site's number counts its element's sites in the structure's order."], "caution": "Some of these results are doubtful; see the notes after them.", "structure": {"cell": {"a": 3.416, "c": 17.488}, "sites": [["Y", "1a", 0, 0, 0], ["Y", "2g", 0, 0, 0.1921], ["Y", "2g", 0, 0, 0.3832], ["Ru", "2h", 0.5, 0.5, 0.0966], ["Ru", "2h", 0.5, 0.5, 0.2934], ["Ag", "1d", 0.5, 0.5, 0.5]], "relaxed_in": "r²SCAN", "starting_structure": "a calculated one from the Alexandria database"}, "values": {"sites": {"Y1": {"Vzz_1e21_V_per_m2": 0.57, "asymmetry": 0.0}, "Y2": {"Vzz_1e21_V_per_m2": -0.63, "asymmetry": 0.0}, "Y3": {"Vzz_1e21_V_per_m2": 1.55, "asymmetry": 0.0}, "Ru1": {"Vzz_1e21_V_per_m2": 0.47, "asymmetry": 0.0, "Vzz_axis": "along c", "isotope": "101Ru", "quadrupole_coupling_size_MHz": 5.2, "highest_NQR_line_MHz": 1.56}, "Ru2": {"Vzz_1e21_V_per_m2": 2.77, "asymmetry": 0.0, "Vzz_axis": "along c", "isotope": "101Ru", "quadrupole_coupling_size_MHz": 30.8, "highest_NQR_line_MHz": 9.25}, "Ag": {"Vzz_1e21_V_per_m2": -4.54, "asymmetry": 0.0}}}, "ground_state": {"method": "r²SCAN", "program": "dft", "energy_above_hull_meV_per_atom": 14, "magnetic_order": "none"}, "notes_on_the_results": {"notes": ["By Löwdin's projections, Ru1's d orbitals hold 7.57 electrons, and dxy + dx²−y² − (dxz + dyz)/2 − dz² is −0.01, with z along the axis of Vzz; Ru2's d orbitals hold 7.55 electrons, and dxy + dx²−y² − (dxz + dyz)/2 − dz² is −0.04, with z along the axis of Vzz. These counts move charge from anions to cations, so they compare only between sites with like neighbours, and to about 0.03 electron. A positive imbalance makes Vzz more positive, but uneven p orbitals, which aren't counted, often outweigh it.", "At Y1, Y2, Y3 and Ag, a coarser mesh of k-points may change the gradient by up to a quarter, or by 0.04 × 10²¹ V/m² where it is small."]}, "run_times": {"this_property": ["r²SCAN single point with electric field gradients (10 atoms, 1,944 k-points): 14 s on 16 vCPUs (Intel Xeon).", "r²SCAN single point with electric field gradients (10 atoms, 900 k-points): 28 s on 4 vCPUs (AMD EPYC).", "r²SCAN single point (10 atoms, 400 k-points): 23 s on 4 vCPUs (AMD EPYC).", "Together these used 7.1 vCPU-minutes."]}}